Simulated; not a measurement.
{"material": "amorphous SiO₂/largely crystalline HfO₂ with an oxide layer of 75% C and 25% Dy", "family": "dipole layers between amorphous silica and largely crystalline hafnia", "design": {"dopant": "Dy", "codopant": "C", "share": 75}, "added_cations_1e14_per_cm2": {"C": 5.44, "Dy": 1.81}, "method": "Learned potentials made this structure. NEP89 quenched the two films, and PET-MAD relaxed them, and then, with every mass set to 25 u, melted the middle of the stack at 5000 K, held it at 3200 K for 4.5 ps, cooled it to 1400 K in 9 ps and then to 100 K, and relaxed it. r²SCAN in our DFT code at 500 eV (PAW, Γ point, dipole correction) then relaxed it for up to 12 steps, towards 0.12 eV/Å. Atoms tagged 0 stayed where the potentials put them, and those tagged 2 moved as one body. The undoped stacks' and crystalline oxides' values were calculated beforehand in our DFT code, with the same PAW files. A threshold shift is the vacuum step of a blank, which is the same stack with a layer of HfO₂, less this stack's. The learned potential is poor for open 4f shells, so it melted Y in place of Dy, and only the DFT relaxation tells the two apart. There Dy is trivalent, with its 4f electrons held in the core, so their levels are left out of the gap. In trials with C alone, no chain of bonds joined the silica to the hafnia in 12 of 16 cells. The shift of such a cell is that of two separate faces with the oxide between them, and not of a bonded gate stack. About half of the carbon was free CO₂.", "check_against_measurements": "This method missed its check: for six elements, differences between mean shifts were 0.32 V off, where 0.25 was allowed and predicting no change gives 0.44. That supports a large change's direction, and not its size. The other quantities are unchecked. No measured shift was compared for C. Measured with Dy alone, in other stacks: about −0.25 V from a 1 nm cap, of which an unknown share reached the interface (Van Elshocht et al., Journal of Vacuum Science and Technology B 27, 209, 2009).", "limits": "There is no silicon channel, gate metal or fixed charge, and the layer was put at the interface by hand. The potentials have no explicit long-range electrostatics. PET-MAD's energies favour large dipoles more than r²SCAN's do, so it probably exaggerates differences between layers. The slab's free faces can set its gap. The melt's height is fixed by an assumed volume for each oxide, which the added thickness mostly repeats.", "note": "This is one small glass. Its step scatters from glass to glass by 0.6 to 1.2 V, depending on the layer, so only the mean of many is a prediction. A state's shares are as our DFT code divides it among the atoms, and another division would give other shares.", "caution": "Some of these results are doubtful; see the notes after them.", "zero_of_the_shifts": "The blank only adds HfO₂ to HfO₂, which should shift nothing, yet its vacuum step lies 0.26 ± 0.05 V from that of the stack with no layer, for an unknown cause. So the zero of these shifts is unsure by about that much, and those from the blank were mostly more negative than the measured ones.", "r2SCAN": {"vacuum_step_hafnia_less_silica_eV": -1.205, "slab_gap_eV": 4.242, "highest_filled_state_shares": {"O": 0.95, "Si": 0.01, "Hf": 0.0, "C": 0.02, "Dy": 0.02}, "lowest_empty_state_shares": {"O": 0.39, "Si": 0.0, "Hf": 0.61, "C": 0.0, "Dy": 0.0}, "threshold_shift_V": 0.103, "largest_force_left_eV_per_angstrom": 1.879, "dopants": {"C": {"effective_coordination_number": 2.63, "oxygen_bond_angstrom": 1.244, "share_of_its_oxygens_on_Si": 0.06, "share_of_its_oxygens_on_Hf": 0.5}, "Dy": {"effective_coordination_number": 5.12, "oxygen_bond_angstrom": 2.254, "share_of_its_oxygens_on_Si": 0.3, "share_of_its_oxygens_on_Hf": 0.3}}, "Si_O_Si_bridges": 46, "oxygens_on_one_Si": 4, "O_O_bonds": 0}, "structure_from_the_learned_potentials": {"cell_angstrom": [10.5, 10.5, 30.0], "elements": "O Si O Si O O Si Si O Si O Si O O O O Si O O O O Si Si O O O Si O O O O O Si O O O O Si O O O O Si O O Si Si Si O O O Si O O Si O O O O O O Si Si O O O O O Si Si Si Si O O O O O Hf O Hf O Hf O O O O Hf O O O Hf O O O Hf Hf O O O O O Hf O O O Hf O O O O O Hf Hf Hf Hf Hf Hf O O Hf O O O O Hf Hf O Hf O O Hf O Hf O O O O Hf Hf Hf O O O O O O O C C O O C O O O O O O Dy O Dy O O C O C C", "tags": "11000111100000111010100001100110101010001001010000001100100111111111110012121112111122121221121111122122122212211212212221221212222211112212121111111111111111111111111", "positions_angstrom": [[3.458, 0.306, 12.934], [7.814, 2.687, 11.056], [5.775, 4.204, 5.516], [0.482, 7.724, 6.159], [7.397, 4.171, 7.526], [2.827, 3.846, 10.001], [6.267, 0.313, 11.231], [4.452, 9.493, 13.318], [7.119, 3.579, 12.215], [7.151, 4.893, 6.079], [1.87, 5.605, 8.395], [2.647, 4.184, 8.405], [4.549, 8.046, 6.417], [10.038, 4.964, 7.391], [7.052, 2.654, 9.615], [6.8, 5.415, 10.557], [6.288, 6.717, 9.808], [0.224, 9.252, 5.615], [7.605, 7.668, 9.675], [6.677, 8.81, 7.53], [4.932, 1.287, 10.988], [1.114, 0.074, 6.068], [10.056, 5.0, 5.76], [2.691, 8.866, 8.32], [0.391, 0.531, 7.436], [3.099, 3.338, 12.743], [2.554, 4.272, 11.566], [0.072, 7.45, 7.735], [1.223, 1.496, 5.286], [10.121, 5.776, 9.854], [10.489, 0.21, 12.259], [8.544, 4.627, 5.255], [2.337, 8.888, 9.856], [0.797, 4.043, 5.279], [3.501, 9.761, 10.559], [3.434, 2.932, 5.571], [6.696, 10.075, 9.847], [5.918, 7.465, 7.048], [4.088, 4.281, 7.67], [10.306, 6.548, 5.277], [3.808, 8.055, 12.83], [8.363, 1.619, 7.621], [0.286, 5.98, 8.415], [2.01, 1.308, 10.865], [2.669, 10.062, 6.121], [7.297, 5.199, 12.118], [9.507, 0.617, 8.243], [7.537, 9.067, 8.876], [5.611, 6.534, 8.341], [2.092, 7.518, 6.107], [8.942, 9.605, 8.348], [4.738, 3.371, 6.473], [9.294, 3.37, 10.841], [9.967, 1.117, 9.738], [7.131, 2.637, 8.01], [1.788, 3.089, 7.533], [8.909, 5.552, 12.177], [5.706, 2.26, 7.244], [6.842, 6.506, 6.111], [6.365, 5.896, 13.174], [0.897, 9.53, 10.142], [0.568, 0.5, 10.747], [3.752, 7.16, 11.473], [5.119, 7.406, 10.687], [3.527, 5.614, 11.918], [2.438, 7.447, 10.569], [5.816, 9.816, 12.462], [1.606, 3.946, 17.505], [3.457, 0.694, 11.318], [9.968, 4.828, 11.172], [1.808, 2.898, 5.895], [3.081, 8.616, 6.755], [7.116, 5.752, 18.916], [2.011, 9.047, 24.741], [0.971, 0.302, 14.293], [5.511, 9.045, 24.737], [5.27, 1.867, 18.935], [1.996, 4.529, 19.412], [5.174, 6.191, 15.904], [3.762, 2.648, 24.303], [0.888, 0.444, 18.796], [3.924, 1.315, 20.549], [0.162, 3.215, 19.956], [7.654, 3.137, 19.721], [3.764, 4.117, 22.912], [7.263, 4.116, 22.921], [5.748, 3.888, 19.782], [2.02, 6.604, 24.685], [1.915, 8.103, 20.477], [0.261, 4.12, 22.924], [7.26, 2.643, 24.307], [0.233, 5.821, 19.152], [5.525, 0.04, 21.061], [9.01, 6.603, 24.692], [5.226, 6.329, 17.76], [0.295, 1.31, 20.578], [2.038, 0.534, 21.158], [4.245, 8.025, 17.804], [1.985, 5.58, 21.149], [2.015, 3.796, 24.733], [7.265, 1.391, 22.721], [3.629, 7.117, 20.655], [3.769, 6.645, 22.727], [0.254, 1.394, 22.726], [3.146, 0.134, 18.828], [5.514, 5.234, 23.209], [0.259, 9.366, 22.927], [7.264, 6.644, 22.73], [5.567, 5.393, 21.112], [3.76, 9.365, 22.92], [9.009, 3.794, 24.741], [7.051, 1.24, 20.517], [5.055, 2.473, 16.847], [3.762, 7.896, 24.314], [0.192, 7.091, 20.701], [0.261, 7.899, 24.32], [9.011, 5.235, 23.217], [0.64, 2.156, 13.144], [5.512, 1.351, 24.673], [7.261, 7.896, 24.317], [3.76, 1.39, 22.721], [8.951, 5.422, 21.052], [7.263, 9.363, 22.922], [5.513, 6.601, 24.686], [9.16, 4.452, 19.252], [0.26, 2.647, 24.311], [5.556, 2.575, 21.239], [5.512, 10.479, 23.204], [0.263, 6.646, 22.735], [9.009, 9.047, 24.745], [2.01, 10.483, 23.21], [5.509, 3.793, 24.734], [7.225, 6.924, 20.634], [1.082, 7.121, 16.739], [5.122, 4.22, 17.858], [3.123, 3.078, 20.038], [2.009, 1.355, 24.678], [9.01, 10.483, 23.21], [4.039, 9.686, 16.817], [2.014, 5.236, 23.211], [4.474, 9.394, 14.905], [9.007, 1.352, 24.684], [4.427, 3.353, 15.187], [3.587, 5.823, 19.092], [9.866, 3.894, 17.342], [1.932, 9.74, 17.251], [3.628, 1.198, 16.381], [0.033, 7.55, 16.979], [0.536, 3.634, 16.825], [8.927, 7.983, 20.486], [6.893, 1.547, 16.758], [1.961, 10.432, 18.314], [8.995, 0.557, 21.001], [9.474, 7.951, 17.219], [2.237, 5.973, 14.458], [0.57, 7.48, 13.899], [7.583, 1.178, 11.635], [0.679, 3.093, 15.71], [4.596, 5.21, 14.112], [7.611, 0.473, 18.6], [2.474, 2.156, 14.56], [0.983, 4.69, 11.748], [5.485, 7.816, 20.282], [1.396, 6.735, 14.179], [5.996, 10.11, 17.363], [0.518, 0.917, 13.302], [6.85, 0.536, 17.588]]}, "structure_after_r2SCAN": {"cell_angstrom": [10.5, 10.5, 30.0], "elements": "O Si O Si O O Si Si O Si O Si O O O O Si O O O O Si Si O O O Si O O O O O Si O O O O Si O O O O Si O O Si Si Si O O O Si O O Si O O O O O O Si Si O O O O O Si Si Si Si O O O O O Hf O Hf O Hf O O O O Hf O O O Hf O O O Hf Hf O O O O O Hf O O O Hf O O O O O Hf Hf Hf Hf Hf Hf O O Hf O O O O Hf Hf O Hf O O Hf O Hf O O O O Hf Hf Hf O O O O O O O C C O O C O O O O O O Dy O Dy O O C O C C", "tags": "11000111100000111010100001100110101010001001010000001100100111111111110012121112111122121221121111122122122212211212212221221212222211112212121111111111111111111111111", "positions_angstrom": [[3.444, 0.287, 12.916], [7.828, 2.673, 11.048], [5.775, 4.204, 5.516], [0.482, 7.724, 6.159], [7.397, 4.171, 7.526], [2.834, 3.846, 9.994], [6.269, 0.308, 11.236], [4.442, 9.5, 13.318], [7.128, 3.559, 12.205], [7.151, 4.893, 6.079], [1.87, 5.605, 8.395], [2.647, 4.184, 8.405], [4.549, 8.046, 6.417], [10.038, 4.964, 7.391], [7.052, 2.646, 9.614], [6.812, 5.399, 10.546], [6.302, 6.706, 9.802], [0.224, 9.252, 5.615], [7.612, 7.663, 9.664], [6.677, 8.81, 7.53], [4.94, 1.284, 10.993], [1.114, 0.074, 6.068], [10.056, 5.0, 5.76], [2.691, 8.866, 8.32], [0.391, 0.531, 7.436], [3.06, 3.31, 12.709], [2.546, 4.27, 11.551], [0.072, 7.45, 7.735], [1.223, 1.496, 5.286], [10.111, 5.777, 9.849], [10.524, 0.212, 12.27], [8.544, 4.627, 5.255], [2.346, 8.896, 9.854], [0.797, 4.043, 5.279], [3.514, 9.768, 10.546], [3.434, 2.932, 5.571], [6.693, 10.065, 9.852], [5.918, 7.465, 7.048], [4.088, 4.281, 7.67], [10.306, 6.548, 5.277], [3.839, 8.031, 12.837], [8.363, 1.619, 7.621], [0.286, 5.98, 8.415], [2.012, 1.306, 10.855], [2.669, 10.062, 6.121], [7.297, 5.176, 12.11], [9.507, 0.617, 8.243], [7.537, 9.067, 8.876], [5.611, 6.534, 8.341], [2.092, 7.518, 6.107], [8.942, 9.605, 8.348], [4.738, 3.371, 6.473], [9.302, 3.364, 10.824], [9.968, 1.102, 9.742], [7.131, 2.637, 8.01], [1.788, 3.089, 7.533], [8.906, 5.532, 12.174], [5.706, 2.26, 7.244], [6.842, 6.506, 6.111], [6.368, 5.879, 13.161], [0.904, 9.523, 10.145], [0.575, 0.49, 10.749], [3.765, 7.158, 11.461], [5.14, 7.39, 10.694], [3.51, 5.618, 11.924], [2.46, 7.454, 10.56], [5.818, 9.817, 12.475], [1.49, 4.221, 17.371], [3.459, 0.697, 11.314], [9.965, 4.824, 11.162], [1.808, 2.898, 5.895], [3.081, 8.616, 6.755], [7.293, 6.293, 18.66], [1.917, 9.4, 24.594], [0.978, 0.384, 14.314], [5.417, 9.398, 24.59], [5.098, 2.102, 18.784], [1.794, 4.762, 19.3], [5.219, 6.533, 15.77], [3.668, 3.001, 24.156], [0.786, 0.72, 18.658], [3.818, 1.508, 20.424], [0.087, 3.526, 19.816], [7.379, 3.564, 19.564], [3.67, 4.47, 22.765], [7.169, 4.469, 22.774], [5.164, 4.188, 19.71], [1.926, 6.957, 24.539], [1.938, 8.332, 20.265], [0.167, 4.473, 22.778], [7.167, 2.996, 24.161], [0.13, 6.109, 18.989], [5.441, 0.375, 20.915], [8.917, 6.956, 24.546], [5.331, 6.558, 17.621], [0.18, 1.629, 20.421], [1.922, 0.846, 21.016], [4.081, 8.116, 17.821], [1.88, 5.856, 20.987], [1.921, 4.149, 24.586], [7.171, 1.744, 22.575], [3.666, 7.345, 20.442], [3.676, 6.999, 22.58], [0.16, 1.747, 22.58], [3.032, 0.348, 18.723], [5.42, 5.588, 23.062], [0.165, 9.719, 22.78], [7.17, 6.997, 22.584], [5.502, 5.748, 20.956], [3.666, 9.718, 22.774], [8.915, 4.148, 24.594], [6.956, 1.677, 20.367], [5.046, 2.64, 16.768], [3.669, 8.25, 24.167], [0.191, 7.388, 20.532], [0.167, 8.252, 24.174], [8.917, 5.589, 23.07], [0.569, 2.202, 13.123], [5.419, 1.705, 24.526], [7.168, 8.249, 24.17], [3.666, 1.744, 22.574], [8.848, 5.746, 20.896], [7.17, 9.716, 22.776], [5.419, 6.954, 24.54], [8.897, 4.828, 19.074], [0.166, 3.001, 24.164], [5.392, 2.858, 21.124], [5.418, 10.832, 23.057], [0.169, 6.999, 22.588], [8.915, 9.4, 24.598], [1.916, 10.836, 23.063], [5.415, 4.147, 24.587], [7.244, 7.298, 20.486], [0.165, 7.571, 16.099], [5.363, 4.478, 17.646], [3.118, 3.38, 19.881], [1.916, 1.709, 24.531], [8.916, 10.836, 23.064], [3.954, 9.782, 16.792], [1.92, 5.589, 23.064], [4.446, 9.416, 14.906], [8.914, 1.706, 24.537], [4.259, 3.577, 15.19], [3.694, 5.829, 19.027], [9.745, 4.13, 17.239], [1.814, 9.88, 17.201], [3.653, 1.298, 16.29], [-0.668, 8.254, 16.581], [0.407, 3.858, 16.726], [8.944, 8.337, 20.393], [6.75, 1.545, 16.616], [1.842, 10.641, 18.217], [8.883, 0.941, 20.858], [8.983, 8.902, 17.074], [2.133, 6.112, 14.479], [0.682, 7.447, 13.259], [7.595, 1.164, 11.626], [0.556, 3.25, 15.644], [4.542, 5.4, 14.114], [7.469, 0.694, 18.55], [2.385, 2.3, 14.582], [0.983, 4.702, 11.732], [5.476, 8.154, 20.154], [1.394, 6.787, 13.866], [5.915, 10.138, 17.395], [0.514, 0.961, 13.3], [6.725, 0.615, 17.533]]}, "notes_on_the_results": {"known_limit": "Where our DFT code holds a lanthanide's 4f shell in the core, it uses pslibrary's PAW files with an added f projector. That projector was set by agreement with VASP, so a repeat in VASP isn't wholly independent. "}, "run_times": ["melt and quench of 2 cells with the learned potential PET-MAD, 64 runs (167 atoms): 2,157 to 5,094 s each on 4 vCPUs (AMD EPYC, Intel Xeon).", "r²SCAN relaxation in our DFT code, 122 runs (167 atoms): 182 to 1,385 s each on 16 vCPUs (AMD EPYC, Intel Xeon).", "HSE06 single point in our DFT code, 4 runs (167 atoms): 470 to 719 s each on 16 vCPUs (AMD EPYC).", "r²SCAN relaxation in our DFT code (167 atoms): 643 s on 16 vCPUs (AMD EPYC)."]}